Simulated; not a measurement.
{"formula": "Cu2In2Se3S", "space_group": "C2", "property": "point defect", "of": {"defect": "interstitial H"}, "method": {"name": "HSE06 supercell at one k-point, with the atoms held where r²SCAN left them after a search in PBEsol, and corrected for its size", "program": "VASP 6.6.1, with our DFT code for the band gap and the permittivities, and pydefect 0.10.1 for the correction", "known_error": "Hydrogen's levels were 0.09 eV from measured ones on average in eight semiconductors."}, "notes": ["A shallow level's depth isn't the hybrid's own, since the model takes its mass and permittivity from the study in r²SCAN.", "The remaining notes are on the crystal's structure and ground state.", "r²SCAN puts Cu's and Ag's filled d levels too high, so such a compound's gap is typically 0.6 to 1.1 eV too narrow, and can close."], "caution": "Some of these results are doubtful; see the notes after them.", "values": {"host_band_gap_eV": 0.88, "stable_charges": [1, 0], "transition_levels": [{"charges": "+1/0", "above_valence_band_eV": 0.88, "below_conduction_band_eV": 0.0, "kind": "shallow donor"}]}, "structure": {"cell": {"a": 12.878, "b": 5.727, "c": 5.736, "beta": 116.42}, "sites": [["Cu", "4c", 0.118, 0, 0.8516], ["In", "4c", 0.1237, 0.4808, 0.3776], ["Se", "2a", 0, 0.7674, 0], ["Se", "4c", 0.2502, 0.2362, 0.2175], ["S", "2b", 0, 0.215, 0.5]], "relaxed_in": "r²SCAN", "starting_structure": "a calculated one, made by putting other elements into a structure from the Materials Project or the Crystallography Open Database and relaxing it with the learned potential PET-OMat"}, "ground_state": {"method": "r²SCAN", "program": "our DFT code", "energy_above_hull_meV_per_atom": 2, "magnetic_order": "none"}, "notes_on_the_results": {"notes": ["Charges from +1 to −1 were calculated, in a supercell of 48 atoms whose images lie 10.7 Å apart. There, at one mean-value k-point, away from Γ, VASP relaxed twelve defect structures with PBEsol, and then, with r²SCAN, the best at each charge that the defect held. A relaxation stops, often at its first step in the second functional, once it is predicted to gain under 4 meV more in the first or 8 meV in the second, and that gain is counted. One that runs out of steps may have up to 50 meV left. The size correction (after Kumagai and Oba) uses a static permittivity of 12.3 to 13.2 by axis, from our DFT code's perturbation theory with r²SCAN. That functional gives this crystal a direct gap of only 0.15 eV, so the permittivity is a rough one, from a coarse k-mesh that avoids the points of high symmetry.", "VASP then ran HSE06 on three of the defect's structures and on the perfect cell, with the atoms held. Those are the states that were stable in r²SCAN or might become so, and the hybrid hasn't tested any other charge. The valence-band top is the perfect cell's highest level, moved by r²SCAN's step from its k-point to the true top, and the gap of 0.9 eV is HSE06's by our DFT code.", "As the Fermi level rises through the gap, the defect's charge goes from +1 to 0. (+1/0) is shallow: no deeper state of its electron was found, and a hydrogen-like model with a calculated band mass of 0.084 free-electron masses binds it by under 0.01 eV. No negative state was found to be stable in the gap (though the crossing (+1/−1) lies only 0.12 eV inside the conduction band).", "Counting from the valence-band top, the study from r²SCAN's energies, in the same gap, has (+1/0) shallow, under 0.01 eV from the conduction-band bottom by a hydrogen-like model.", "At a charge of +1, it has 1 S at 1.40 Å, and one Cu atom has moved 0.8 Å away from it.", "In HSE06 some of the charge is in a band at a charge of 0, so that state is left out.", "These further numbers aren't settled. A state at a charge of 0 isn't counted, since some of the charge is in a band. If it is counted, then by HSE06's own states, at +1, 0 and −1, (+1/0) lies 0.77 eV inside the conduction band. The energy of so spread an electron depends on the cell. At its one k-point, the perfect crystal's lowest empty level lies 0.99 eV above the conduction-band bottom, and the electron gains up to 0.12 eV by exchange with itself.", "Only its likeliest places were calculated, so a lower one may have been missed. With so narrow a gap in r²SCAN the bands are far from parabolic, so the band mass is rough, and so is a shallow level's depth. Only the nearest neighbours are listed, so longer bonds may be left out."]}, "run_times": {"this_property": ["Our DFT code, r²SCAN single point (8 atoms, 48 k-points): 13 s on 4 vCPUs (AMD EPYC).", "Our DFT code, HSE06 single point, 2 runs (8 atoms, 75 k-points): 71 s to 1.7 min each on 16 vCPUs (AMD EPYC).", "Our DFT code, HSE06 single point with band energies (8 atoms, 75 k-points, bands at 5 k-points): 98 s on 16 vCPUs (AMD EPYC).", "Our DFT code, r²SCAN single point with band energies (8 atoms, 5×5×5 k-mesh, bands at 4 k-points): 17 s on 4 vCPUs (AMD EPYC).", "Our DFT code, r²SCAN DFPT permittivity and Born charges with their ground state (8 atoms, 50 k-points): 2.9 min on 16 vCPUs (AMD EPYC).", "Our DFT code, r²SCAN DFPT Γ-point phonons with their ground state (8 atoms, 50 k-points): 15 min on 16 vCPUs (AMD EPYC).", "pydefect, finite-size charge corrections, 14 runs: 2 to 3 s each on 4 vCPUs, summing to 30 s.", "Its runs, timed or not, include those on the perfect crystal, and the semilocal search for the defect's structures."]}}